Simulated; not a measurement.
{"formula": "Ti4CuAlN2", "space_group": "P-6m2", "property": "optical response and colour of a metal", "method": {"name": "r²SCAN", "program": "dft", "known_error": "In our tests on 21 metals, its reflectance near 633 nm missed the measured one by 4 percentage points in the median, but by 19 to 28 in copper, TiN and AuAl₂, and in an earlier test by 38 in VN."}, "notes": ["The spectrum is that of independent particles, without local fields or spin–orbit coupling. The free electrons' damping isn't calculated, but taken as 0.1 eV. The transitions between bands are smeared by 0.1 eV, and their lifetimes, which would smooth peaks and dips, are left out.", "A reflectance is a flat surface's at normal incidence, and the colour is that of its mirror reflection in daylight. They and ε are means over polarisations. The film is free-standing and has that mean ε, and the sunlight is AM1.5G. The sphere is far smaller than the wavelength, and a value for a range is a mean over photon energy. The dip is the lowest clear local minimum from 390 to 750 nm, and its place is only rough.", "The lowest plasmon is taken as the first energy at which ε₁ rises through zero with an ε₂ under 2, or under 5 if that zero is sharp. The strongest peak of energy loss can lie far higher. Over 8 eV ε₁ often grazes zero, so the plasmon can be many eV wide, and another zero could have counted. Its energy hasn't been tested against measurement."], "structure": {"cell": {"a": 2.973, "c": 13.288}, "sites": [["Ti", "2g", 0, 0, 0.3317], ["Ti", "2h", "1/3", "2/3", 0.1567], ["Cu", "1a", 0, 0, 0], ["Al", "1d", "1/3", "2/3", 0.5], ["N", "2i", "2/3", "1/3", 0.2436]], "relaxed_in": "r²SCAN", "starting_structure": "a calculated one from the Open Quantum Materials Database"}, "values": {"unscreened_plasma_energy_of_free_electrons_eV": 3.12, "least_unscreened_plasma_energy_over_polarisations_eV": 2.19, "polarisation_of_plasmon_and_onset": "across c", "lowest_plasmon_eV": 15.7, "interband_onset_eV": null, "reflectance_percent": {"450 nm": 51, "550 nm": 49, "633 nm": 46, "650 nm": 46}, "permittivity_at_633_nm": {"ε1": 4.7, "ε2": 16}, "dip_in_reflectance": {"wavelength_nm": 630, "reflectance_percent": 46}, "interband_ε2": {"0.5 eV": 40, "0.75 eV": 36, "1 eV": 47, "1.25 eV": 37, "1.5 eV": 19, "2 eV": 16, "3 eV": 14, "5 eV": 12}, "colour_CIELAB": {"L*": 75, "a*": -3, "b*": -2, "C*": 4}, "sunlight_absorbed_by_an_opaque_piece_percent": 45, "daylight_through_a_10_nm_film_percent": 24, "width_of_hyperbolic_range_eV": 0.0, "absorption_of_a_small_sphere_in_water_um2_per_um3": {"400 to 700 nm": 14, "700 to 1350 nm": 5.7}, "mean_interband_ε2_from_800_to_2500_nm": 36}, "ground_state": {"method": "r²SCAN", "program": "dft", "energy_above_hull_meV_per_atom": 65, "magnetic_order": "none"}, "notes_on_the_results": {"notes": ["The free electrons' plasma energy is 3.12 eV (3.5 across c and 2.2 along c). The plasmon is given for light polarised across c, where the crystal conducts best. That polarisation's ε₁ first rises through zero at 0.62 eV, but with an ε₂ of 36 that is too damped to count as a plasmon. The lowest zero that is sharp, or has little loss, is the plasmon at 15.70 eV.", "Up to 8 eV, the mean ε₂ of the transitions between bands has local peaks of 49 at 1.0 eV, 21 at 2.4 eV and 12 at 5.1 eV. For light polarised across c, the ε₂ of the transitions between bands is already over 1 at 0.3 eV, the lowest energy that is looked at, so no onset is given. A clear window, in which it stays under 1 just above the plasmon, is looked for only where the plasmon lies under 5 eV.", "Between 0.5 and 5 eV, a small sphere of it in water absorbs with its most prominent peak at 3.73 eV, where its cross-section for each volume is 41 μm² per μm³ and ε is −0.52 + 7.8i for the polarisation that absorbs most. The sphere's plasmon needs ε₁ near −3.5 and a small ε₂.", "From 2.54 eV to 3.76 eV, ε₁ is negative for one polarisation and positive for another, and that is the widest of several such stretches. But to count as hyperbolic it has to be larger in size than ε₂ in both, and no such range is 0.05 eV wide. Within that stretch it comes nearest at 2.88 eV, where ε is −1.9 + 16i across c and 1.8 + 13i along c."]}, "run_times": {"this_property": ["r²SCAN single point with independent-particle optics (8 atoms, 900 k-points, 94 bands, k·p interpolation between the k-points): 93 s on 4 vCPUs (AMD EPYC)."]}}